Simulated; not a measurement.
{"formula": "NiHg4", "space_group": "Im-3m", "property": "Seebeck coefficient against doping and temperature", "of": {"carriers": "electrons"}, "method": {"name": "Boltzmann equation at a constant relaxation time, on r²SCAN's bands with spin–orbit coupling", "program": "The DFT code and BoltzTraP2 26.3.1", "known_error": "In our tests on six undoped semimetals at 300 K, it had the wrong sign in four, and missed the measured coefficients by 9 to 177 μV/K. In later tests with the DFT code on ScAs and WSi₂, whose bands overlap by over 1 eV, it had the right signs, and missed their small coefficients by up to 7 μV/K. Our only test on a doped crystal whose bands overlap by over 0.1 eV in r²SCAN was Cu₃SbSe₄, which is really a semiconductor, and there it missed measured coefficients by up to 340 μV/K."}, "notes": ["Each mass is that of one parabolic band with as many electrons and the same conductivity or Seebeck coefficient. Those are of the electrons alone, and count the undoped crystal's own among them.", "While one sign of carrier conducts, the coefficient depends on how the relaxation time changes with energy, and not on its length. The second set of values has scattering in proportion to the density of states, which in doped crystals missed measurements by more, nearly always falling short, and sometimes had the wrong sign. Among undoped semimetals it had the measured sign in CoSi, NbP, NbAs, TaAs and ScAs, but on r²SCAN's bands not in Fe₂VAl.", "Doping only moves the Fermi level in the static crystal's bands, which is crude at 10²¹ per cm³. Phonon drag and polarons are left out, and whether the crystal can be so doped or so heated isn't calculated."], "caution": "Some of these results are doubtful; see the notes after them.", "values": {"net_doping_per_cm3": [1e+18, 1e+19, 1e+20, 1e+21], "seebeck_coefficient_microvolt_per_K": {"300 K": [2, 2, 2, 4], "600 K": [4, 4, 4, 7], "900 K": [5, 5, 5, 3]}, "seebeck_coefficient_with_scattering_by_density_of_states_microvolt_per_K": {"300 K": [-11, -11, -10, -11], "600 K": [-24, -24, -23, -25], "900 K": [-36, -36, -35, -34]}, "conductivity_over_relaxation_time_1e18_per_ohm_m_s": {"300 K": [260, 260, 260, 250], "600 K": [250, 250, 250, 240], "900 K": [250, 250, 250, 240]}, "undoped_seebeck_coefficient_microvolt_per_K": {"300 K": 2, "600 K": 4, "900 K": 5}, "undoped_seebeck_coefficient_with_scattering_by_density_of_states_microvolt_per_K": {"300 K": -11, "600 K": -24, "900 K": -36}, "undoped_conductivity_over_relaxation_time_1e18_per_ohm_m_s": {"300 K": 260, "600 K": 250, "900 K": 250}, "undoped_carriers_of_each_sign_per_cm3": {"300 K": 1.3e+21, "600 K": 1.3e+21, "900 K": 1.4e+21}, "fermi_level_above_the_conduction_band_bottom_eV": {"300 K": [0.46, 0.46, 0.46, 0.55], "600 K": [0.46, 0.46, 0.47, 0.56], "900 K": [0.47, 0.47, 0.48, 0.57]}, "conductivity_mass_in_electron_masses": {"300 K": [0.39, 0.39, 0.39, 0.38], "600 K": [0.39, 0.39, 0.39, 0.38], "900 K": [0.38, 0.38, 0.38, 0.37]}, "seebeck_mass_in_electron_masses": {"300 K": [0.94, 0.94, 0.93, 0.87], "600 K": [0.93, 0.93, 0.93, 0.92], "900 K": [0.97, 0.97, 0.97, 1.0]}, "overlap_of_these_bands_eV": 0.95}, "structure": {"cell": {"a": 6.075}, "sites": [["Ni", "2a", 0, 0, 0], ["Hg", "8c", 0.25, 0.25, 0.25]], "relaxed_in": "r²SCAN", "starting_structure": "a calculated one from the Materials Project"}, "ground_state": {"method": "r²SCAN", "program": "dft", "energy_above_hull_meV_per_atom": 0, "magnetic_order": "none"}, "notes_on_the_results": {"notes": ["The undoped crystal's own electrons and holes change the coefficient by 10 μV/K or more up to 10²¹ per cm³ at 300 K, up to 10²¹ at 600 K and up to 10²¹ at 900 K, and the second set's often at heavier doping and lower temperature too. Those values, of which some even have their sign reversed, hang on the overlap, and on giving electrons and holes the same relaxation time.", "The bands have an overlap of 0.95 eV, against an overlap of 0.82 eV without spin–orbit coupling. A narrow gap or an overlap can change much with the method, and these results with it.", "Within 0.3 eV of their bottom, the conduction bands have minima at H (one valley, shared by 2 bands). Valleys with a barrier of under 15 meV between them count as one.", "BoltzTraP2 interpolated the bands from 605 k-points that symmetry leaves distinct, and misses further points in and around the overlap by about 5 meV.", "If the real crystal has a gap, even HSE06 may leave it too narrow or closed, since the structure was relaxed without one, which can move the bonds that set it.", "The undoped values hang on the overlap, and the coefficient above all on the assumption that electrons and holes have the same relaxation time. At 300, 600 and 900 K the two sets disagree even in its sign, so the bands alone don't settle it.", "No doping that was calculated gives the coefficient the carriers' own sign, so they have no power factor."]}, "run_times": {"this_property": ["r²SCAN+SOC single point with band energies (5 atoms, 8×8×8 k-mesh, bands at 20 k-points): 23 s on 4 vCPUs (Intel Xeon).", "r²SCAN+SOC single point with band energies, 3 runs (5 atoms, 8×8×8 k-mesh): from 15 s (bands at 115 k-points) to 32 s (bands at 252 k-points) on 16 vCPUs (Intel Xeon), summing to 71 s.", "BoltzTraP2, band interpolation and Boltzmann transport (5 atoms, 11 bands, 605 irreducible k-points): 19 s on 4 vCPUs (AMD EPYC).", "BoltzTraP2, band interpolation and search for valleys (5 atoms, 11 bands, 605 irreducible k-points): 15 s on 4 vCPUs (AMD EPYC).", "Together these used 23 vCPU-minutes."]}}